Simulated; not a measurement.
{"series": "The ions of RuIₙ(CO)3, in the gas", "what_changes": "the number of I ligands, n", "about": "These values are gathered from the members' own records, and the series may have further members that aren't given here. A pair of members is compared in the methods that have both. The methods disagree on it if two put it in opposite orders, each by more than any stated margin, and it's otherwise too close to tell if one is within that margin. Signs are counted likewise. A percentage is null where the mean size is within the margin. Agreement between methods doesn't show that they're right.", "quantities": [{"quantity": "the vertical ionisation energy, in eV", "methods_and_checks": ["Single points in PySCF, in a triple-zeta basis with diffuse functions (quadruple zeta for CCSD(T)), on ωB97X-D3(BJ) structures, with a shared spin–orbit shift and, unless the value is vertical, zero-point energy. A member may never have been made. The check that follows covers only the members that are marked as within it. On 24 measured vertical ionisation energies of transition metals' compounds (d⁰ and d¹⁰ halides and oxides, metallocenes and two carbonyls), ωB97M-V is off by a mean of 0.22 eV (2.3%), which passes the limit of 5% that was set beforehand, as do its trends."], "members": [{"member": "Ru(CO)3", "ωB97M-V": 7.92, "PBE0-D3(BJ)": 8.1, "r²SCAN-D4": 8.23, "B2GP-PLYP-D3(BJ)": 8.4, "CCSD(T)": 8.19}, {"member": "RuI(CO)3", "ωB97M-V": 8.46, "PBE0-D3(BJ)": 8.46, "r²SCAN-D4": 8.46, "B2GP-PLYP-D3(BJ)": 8.5, "CCSD(T)": 8.45}, {"member": "RuI2(CO)3", "note": "The spin–orbit shift, which is only rough for a transition metal's ions, is 0.30 eV for this value.", "ωB97M-V": 8.52, "PBE0-D3(BJ)": 8.3, "r²SCAN-D4": 8.2, "B2GP-PLYP-D3(BJ)": 8.23}], "agreement": {"margin": 0.05, "all methods": {"on_each_member's_sign": {"agree": 3, "disagree": 0}, "on_each_pair's_order": {"agree": 1, "disagree": 2}}, "PBE0-D3(BJ) against ωB97M-V": {"on_each_member's_sign": {"agree": 3, "disagree": 0}, "on_each_pair's_order": {"agree": 2, "disagree": 1}, "mean_difference": -0.0133, "mean_absolute_difference_as_percent_of_the_mean_size": 1.6, "mean_absolute_difference_in_changes_between_members_as_percent_of_their_mean_size": 66.7}, "r²SCAN-D4 against ωB97M-V": {"on_each_member's_sign": {"agree": 3, "disagree": 0}, "on_each_pair's_order": {"agree": 1, "disagree": 1, "too_close_to_tell": 1}, "mean_difference": -0.00333, "mean_absolute_difference_as_percent_of_the_mean_size": 2.5, "mean_absolute_difference_in_changes_between_members_as_percent_of_their_mean_size": 105.0}, "B2GP-PLYP-D3(BJ) against ωB97M-V": {"on_each_member's_sign": {"agree": 3, "disagree": 0}, "on_each_pair's_order": {"agree": 1, "disagree": 2}, "mean_difference": 0.0767, "mean_absolute_difference_as_percent_of_the_mean_size": 3.3, "mean_absolute_difference_in_changes_between_members_as_percent_of_their_mean_size": 128.3}, "CCSD(T) against ωB97M-V": {"on_each_member's_sign": {"agree": 2, "disagree": 0}, "on_each_pair's_order": {"agree": 1, "disagree": 0}, "mean_difference": 0.13, "mean_absolute_difference_as_percent_of_the_mean_size": 1.7, "mean_absolute_difference_in_changes_between_members_as_percent_of_their_mean_size": 51.9}}}, {"quantity": "the adiabatic ionisation energy, in eV", "methods_and_checks": ["Single points in PySCF, in a triple-zeta basis with diffuse functions (quadruple zeta for CCSD(T)), on ωB97X-D3(BJ) structures, with a shared spin–orbit shift and, unless the value is vertical, zero-point energy. A member may never have been made. Each ion has the lowest form that any start reached. Other isomers weren't searched for, and may lie lower. The check that follows covers only the members that are marked as within it. On 23 measured adiabatic ionisation energies of transition metals' compounds (small oxides, carbonyls, Cp compounds and three monofluorides), ωB97M-V is off by a mean of 0.22 eV (2.9%), which passes the limit of 5% that was set beforehand, as do its trends."], "members": [{"member": "Ru(CO)3", "note": "ωB97M-V is 0.38 eV from CCSD(T) for this value, so the main value is unsure.", "ωB97M-V": 7.16, "PBE0-D3(BJ)": 7.47, "r²SCAN-D4": 7.69, "B2GP-PLYP-D3(BJ)": 7.8, "CCSD(T)": 7.53}, {"member": "RuI(CO)3", "ωB97M-V": 7.96, "PBE0-D3(BJ)": 7.86, "r²SCAN-D4": 7.75, "B2GP-PLYP-D3(BJ)": 7.78, "CCSD(T)": 7.79}, {"member": "RuI2(CO)3", "note": "RuI2(CO)3⁺ has 1 new I–I contact at a bonding distance (3.06 Å). So this value isn't comparable with an intact ion's.", "ωB97M-V": 8.25, "PBE0-D3(BJ)": 8.14, "r²SCAN-D4": 8.16, "B2GP-PLYP-D3(BJ)": 8.21}], "agreement": {"margin": 0.05, "all methods": {"on_each_member's_sign": {"agree": 3, "disagree": 0}, "on_each_pair's_order": {"agree": 2, "disagree": 0, "too_close_to_tell": 1}}, "PBE0-D3(BJ) against ωB97M-V": {"on_each_member's_sign": {"agree": 3, "disagree": 0}, "on_each_pair's_order": {"agree": 3, "disagree": 0}, "mean_difference": 0.0333, "mean_absolute_difference_as_percent_of_the_mean_size": 2.2, "mean_absolute_difference_in_changes_between_members_as_percent_of_their_mean_size": 38.5}, "r²SCAN-D4 against ωB97M-V": {"on_each_member's_sign": {"agree": 3, "disagree": 0}, "on_each_pair's_order": {"agree": 3, "disagree": 0}, "mean_difference": 0.0767, "mean_absolute_difference_as_percent_of_the_mean_size": 3.6, "mean_absolute_difference_in_changes_between_members_as_percent_of_their_mean_size": 67.9}, "B2GP-PLYP-D3(BJ) against ωB97M-V": {"on_each_member's_sign": {"agree": 3, "disagree": 0}, "on_each_pair's_order": {"agree": 2, "disagree": 0, "too_close_to_tell": 1}, "mean_difference": 0.14, "mean_absolute_difference_as_percent_of_the_mean_size": 3.7, "mean_absolute_difference_in_changes_between_members_as_percent_of_their_mean_size": 75.2}, "CCSD(T) against ωB97M-V": {"on_each_member's_sign": {"agree": 2, "disagree": 0}, "on_each_pair's_order": {"agree": 1, "disagree": 0}, "mean_difference": 0.1, "mean_absolute_difference_as_percent_of_the_mean_size": 3.6, "mean_absolute_difference_in_changes_between_members_as_percent_of_their_mean_size": 67.5}}}, {"quantity": "the adiabatic electron affinity, in eV", "methods_and_checks": ["Single points in PySCF, in a triple-zeta basis with diffuse functions (quadruple zeta for CCSD(T)), on ωB97X-D3(BJ) structures, with a shared spin–orbit shift and, unless the value is vertical, zero-point energy. A member may never have been made. Each ion has the lowest form that any start reached. Other isomers weren't searched for, and may lie lower. The check that follows covers only the members that are marked as within it. On 36 measured adiabatic electron affinities of transition metals' compounds (mostly oxides and carbonyls, with only two halides), ωB97M-V is off by a mean of 0.20 eV (9.8%), which passes the limit of 12% that was set beforehand, as do its trends."], "members": [{"member": "Ru(CO)3", "ωB97M-V": 1.58, "PBE0-D3(BJ)": 1.81, "r²SCAN-D4": 2.0, "B2GP-PLYP-D3(BJ)": 1.99, "CCSD(T)": 1.79}, {"member": "RuI(CO)3", "note": "ωB97M-V is 0.37 eV from CCSD(T) for this value, so the main value is unsure.", "ωB97M-V": 2.64, "PBE0-D3(BJ)": 2.83, "r²SCAN-D4": 3.02, "B2GP-PLYP-D3(BJ)": 3.29, "CCSD(T)": 3.01}, {"member": "RuI2(CO)3", "ωB97M-V": 2.89, "PBE0-D3(BJ)": 2.97, "r²SCAN-D4": 3.07, "B2GP-PLYP-D3(BJ)": 3.02}], "agreement": {"margin": 0.05, "all methods": {"on_each_member's_sign": {"agree": 3, "disagree": 0}, "on_each_pair's_order": {"agree": 2, "disagree": 1}}, "PBE0-D3(BJ) against ωB97M-V": {"on_each_member's_sign": {"agree": 3, "disagree": 0}, "on_each_pair's_order": {"agree": 3, "disagree": 0}, "mean_difference": 0.167, "mean_absolute_difference_as_percent_of_the_mean_size": 7.0, "mean_absolute_difference_in_changes_between_members_as_percent_of_their_mean_size": 11.5}, "r²SCAN-D4 against ωB97M-V": {"on_each_member's_sign": {"agree": 3, "disagree": 0}, "on_each_pair's_order": {"agree": 2, "disagree": 0, "too_close_to_tell": 1}, "mean_difference": 0.327, "mean_absolute_difference_as_percent_of_the_mean_size": 13.8, "mean_absolute_difference_in_changes_between_members_as_percent_of_their_mean_size": 18.3}, "B2GP-PLYP-D3(BJ) against ωB97M-V": {"on_each_member's_sign": {"agree": 3, "disagree": 0}, "on_each_pair's_order": {"agree": 2, "disagree": 1}, "mean_difference": 0.397, "mean_absolute_difference_as_percent_of_the_mean_size": 16.7, "mean_absolute_difference_in_changes_between_members_as_percent_of_their_mean_size": 39.7}, "CCSD(T) against ωB97M-V": {"on_each_member's_sign": {"agree": 2, "disagree": 0}, "on_each_pair's_order": {"agree": 1, "disagree": 0}, "mean_difference": 0.29, "mean_absolute_difference_as_percent_of_the_mean_size": 13.7, "mean_absolute_difference_in_changes_between_members_as_percent_of_their_mean_size": 15.1}}}, {"quantity": "the peak of the total cross section for ionisation by electrons, in Å²", "methods_and_checks": ["The binary-encounter-Bethe (BEB) model, on PySCF's Hartree–Fock orbitals with its threshold moved to DFT's ionisation energy, or on G₀W₀'s levels from ωB97X-D3(BJ). Both have core potentials beyond Ne. On 1 measured peak cross section of a transition metal's compound, BEB on Hartree–Fock's levels is off by 0.30 Å² (2.0%), but that is too few to judge."], "members": [{"member": "Ru(CO)3", "BEB on Hartree–Fock's levels": 13.4, "BEB on G₀W₀'s levels": 15.7}, {"member": "RuI(CO)3", "BEB on Hartree–Fock's levels": 17.4, "BEB on G₀W₀'s levels": 20.1}, {"member": "RuI2(CO)3", "BEB on Hartree–Fock's levels": 21.4, "BEB on G₀W₀'s levels": 24.9}], "agreement": {"BEB on G₀W₀'s levels against BEB on Hartree–Fock's levels": {"on_each_member's_sign": {"agree": 3, "disagree": 0}, "on_each_pair's_order": {"agree": 3, "disagree": 0}, "mean_difference": 2.83, "mean_absolute_difference_as_percent_of_the_mean_size": 16.3, "mean_absolute_difference_in_changes_between_members_as_percent_of_their_mean_size": 15.0}}}, {"quantity": "the mean static electronic polarisability, in Å³", "methods_and_checks": ["ωB97M-V without its VV10 term, in PySCF, with all electrons in x2c-TZVPPall and diffuse functions. The polarisability is the electronic part alone, from the dipole in small static fields. The check that follows covers only the members that are marked as within it. On 16 measured polarisabilities (of hydrides, halides, three metallocenes and OsO4), ωB97M-V is off by a mean of 0.31 Å³ (3.6%), which passes the limit of 6% that was set beforehand, as do its trends."], "members": [{"member": "Ru(CO)3", "ωB97M-V": 12.8}, {"member": "RuI(CO)3", "ωB97M-V": 17.9}, {"member": "RuI2(CO)3", "ωB97M-V": 23.7}]}]}